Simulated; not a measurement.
{"formula": "SrPdGa", "space_group": "Pnma", "property": "plasma frequency and Fermi velocity", "method": {"name": "r²SCAN", "program": "The DFT code and BoltzTraP2 26.3.1", "known_error": "In our tests on 28 metals, its plasma frequencies missed the measured ones by 13% in the median and were mostly too high, most of all in the magnets Fe and FeSn, at 1.7 and 2.6 times the measured."}, "notes": ["BoltzTraP2 interpolated the bands from 899 irreducible k-points. The sums over the Fermi surface are at 300 K, without spin–orbit coupling. The plasma frequency is Drude's, unscreened. All electrons are taken to have one mean free path λ, which isn't calculated. Correlations that make electrons heavier are left out."], "values": {"plasma_frequency_eV": 3.56, "rms_fermi_velocity_1e5_m_per_s": 4.31, "resistivity_times_mean_free_path_1e-16_ohm_m2": 17.9, "lowest_plasma_frequency_eV": 3.06, "highest_plasma_frequency_eV": 4.16, "resistivity_times_mean_free_path_along_best_axis_1e-16_ohm_m2": 14.0, "resistivity_times_mean_free_path_along_worst_axis_1e-16_ohm_m2": 23.0}, "structure": {"cell": {"a": 7.565, "b": 4.698, "c": 7.533}, "sites": [["Sr", "4c", 0.0135, 0.25, 0.1884], ["Pd", "4c", 0.3286, 0.25, 0.9102], ["Ga", "4c", 0.1767, 0.25, 0.5894]], "relaxed_in": "r²SCAN", "starting_structure": "a calculated one from the Alexandria database"}, "ground_state": {"method": "r²SCAN", "program": "dft", "energy_above_hull_meV_per_atom": 43, "magnetic_order": "none"}, "notes_on_the_results": {"notes": ["The plasma frequency is 4.16 eV along b, 3.36 along c and 3.06 along a, with a root mean square of 3.56. On their own k-mesh, these sums have 0.58 states per eV and atom at the Fermi level.", "The resistivity times λ is 14.0 × 10⁻¹⁶ Ω m² along b, 18.9 along c and 23.0 along a, with a harmonic mean of 17.9.", "The remaining notes are on the crystal's structure and ground state.", "The crystal lies 43 meV per atom above another structure of this formula, one built by analogy with a form of LaNiGa, in space group P2_1/c."]}, "run_times": {"this_property": ["r²SCAN single point with band energies, 7 runs (12 atoms, 160 k-points): from 12 s (bands at 141 k-points) to 31 s (bands at 899 k-points) on 16 vCPUs (AMD EPYC), summing to 2.2 min.", "BoltzTraP2, band interpolation and Boltzmann transport, 4 runs (12 atoms, 7 bands): from 4 s (63 irreducible k-points) to 9 s (899 irreducible k-points) on 4 vCPUs (AMD EPYC), summing to 22 s.", "Together these used 37 vCPU-minutes."]}}